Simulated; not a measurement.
{"formula": "Ag2InGaO4", "space_group": "P-3m1", "property": "surface energy and band edges", "of": {"face": "(1 0 -1 0)", "termination": "AgO2, with InGa at 0.90 Å beneath it as cut"}, "method": {"name": "r²SCAN on a slab, with HSE06 for the band edges that are marked so", "program": "dft", "known_error": "In our tests on ten faces, ionisation energies were on average 0.4 eV off in HSE06 and 0.8 in r²SCAN, and up to 1.1 and 1.7 too low (MgO), and seven faces' affinities 0.3 and 0.4 eV off on average, and up to 0.9 and 1.2; the surface energy is untested."}, "notes": ["The band edges are the crystal's own, and leave out the face's states in the gap.", "The slab is bare and stoichiometric. A learned potential (PET-OMat) chose its cut and starting positions, from which r²SCAN relaxed it, with its middle held. A reconstruction may have been missed.", "The remaining notes are on the crystal's structure and ground state.", "r²SCAN puts Cu's and Ag's filled d levels too high, so such a compound's gap is typically 0.8 to 1.5 eV too narrow, and can close."], "values": {"surface_energy_J_per_m2": 0.63, "ionisation_energy_eV": 5.82, "electron_affinity_eV": 4.98, "ionisation_energy_hse06_eV": 6.42, "electron_affinity_hse06_eV": 4.67, "gap_at_face_eV": 0.65, "filled_surface_states_above_valence_top_eV": 0.2, "tensile_surface_stress_averaged_over_directions_N_per_m": 1.8, "outer_atoms_move_out_from_slab_middle_A": {"Ag": -0.09, "O": {"least": -0.37, "greatest": 0.29}}}, "structure": {"cell": {"a": 3.129, "c": 12.581}, "sites": [["Ag", "2d", "1/3", "2/3", 0.2575], ["In", "1a", 0, 0, 0], ["Ga", "1b", 0, 0, 0.5], ["O", "2d", "1/3", "2/3", 0.0915], ["O", "2d", "1/3", "2/3", 0.4242]], "relaxed_in": "r²SCAN", "starting_structure": "a calculated one from the Open Quantum Materials Database", "slab": {"atoms": 48, "thickness_A": 16.3, "surface_cell": {"a": 3.13, "b": 12.58, "gamma": 90.0}}}, "ground_state": {"method": "r²SCAN", "program": "dft", "energy_above_hull_meV_per_atom": 49, "magnetic_order": "none"}, "notes_on_the_results": {"notes": ["The cut breaks 5.1 Ga–O (2.04 Å) and 5.1 In–O (2.14 Å) bonds per nm², besides 10.2 Ag–Ag (3.13 Å) contacts, for the two new faces together."]}, "run_times": {"this_property": ["The learned potential PET-OMat, first guess at the structure, which DFT may not use (8 atoms): 9 s on 4 vCPUs (Intel Xeon).", "The learned potential PET-OMat, screening and relaxations of candidate slabs, 3 runs (at most 128 atoms): from 37 s (1 face) to 5.1 min (14 faces) on 16 vCPUs, summing to 6.8 min.", "r²SCAN relaxation in a fixed cell (32 atoms, 16 k-points, cell with vacuum, 5 steps): 22 s on 16 vCPUs (AMD EPYC).", "r²SCAN single point, 3 runs: from 15 s (8 atoms, 351 k-points) to 72 s (32 atoms, 27 k-points, cell with vacuum) on 4 vCPUs (Intel Xeon), summing to 2.0 min.", "r²SCAN relaxation in a fixed cell, 5 runs (cell with vacuum): from 24 s (56 atoms, 10 k-points, 4 steps) to 76 s (96 atoms, 8 k-points, 5 steps) on 16 vCPUs (AMD EPYC), summing to 4.1 min.", "r²SCAN single point, 11 runs: from 11 s (16 atoms, 195 k-points) to 2.9 min (48 atoms, 90 k-points, cell with vacuum) on 16 vCPUs (AMD EPYC), summing to 8.8 min.", "r²SCAN single point, 2 runs: 23 s (8 atoms, 351 k-points) and 37 s (32 atoms, 12 k-points, cell with vacuum) on 4 vCPUs (AMD EPYC).", "r²SCAN single point with band energies, 3 runs (cell with vacuum): from 47 s (48 atoms, 27 k-points, bands at 23 k-points) to 2.1 min (96 atoms, 15 k-points, bands at 17 k-points) on 16 vCPUs (AMD EPYC), summing to 4.4 min.", "r²SCAN single point with band energies (8 atoms, 225 k-points, bands at 1 k-point): 8 s on 4 vCPUs (AMD EPYC).", "HSE06 single point with band energies (8 atoms, 225 k-points, bands at 2 k-points): 15 s on 16 vCPUs (AMD EPYC).", "HSE06 single point, 3 runs (cell with vacuum): from 93 s (32 atoms, 12 k-points) to 3.9 min (64 atoms, 6 k-points) on 16 vCPUs (AMD EPYC), summing to 7.0 min.", "Together these used 8.7 vCPU-hours.", "These runs were for 4 cuts of its faces together."]}}